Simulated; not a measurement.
{"formula": "TbYO2Te", "space_group": "P2_1/m", "property": "Bader charges", "method": {"name": "r²SCAN, with Bader's analysis of the density", "program": "our DFT code", "known_error": "In our tests on ten compounds of lanthanides with 4f in the core, our DFT code's charge on the lanthanide was 0.03 to 0.08 e higher than VASP's, and no other element's differed by more."}, "notes": ["A Bader charge is not an oxidation state: in a salt it's usually smaller, and in an alloy it also counts how the atoms share the space.", "Our own script averages the atoms' charges, and gives any maximum of the density on a bond between two like atoms of a non-metal or metalloid to those atoms.", "The values leave out spin–orbit coupling.", "The remaining notes are on the crystal's structure and ground state.", "Tb is calculated as trivalent, with its 4f electrons held in the core, so their moment and levels are left out. Its PAW file is pslibrary's, regenerated with an added f projector that was set by agreement with VASP.", "Tb's filled 4f level can really lie above the anions' bands, and narrow the gap greatly.", "The gap in r²SCAN is usually too narrow, unless a real 4f level lies inside it.", "The ground state's values with spin–orbit coupling are our DFT code's without it, plus the changes that VASP finds in r²SCAN, since our DFT code can't add it with our PAW files that hold 4f electrons in the core."], "values": {"mean_charges_e": {"Tb": 2.08, "Y": 2.13, "O": -1.42, "Te": -1.36}, "mean_basin_volumes_Å3": {"Tb": 15.5, "Y": 14.1, "O": 14.1, "Te": 44.5}}, "structure": {"cell": {"a": 6.779, "b": 4.066, "c": 7.742, "beta": 106.49}, "sites": [["Tb", "2e", 0.1678, 0.25, 0.4213], ["Y", "2e", 0.1623, 0.25, 0.9113], ["O", "2e", 0.9817, 0.25, 0.6231], ["O", "2e", 0.9936, 0.25, 0.1211], ["Te", "2e", 0.5479, 0.25, 0.2598]], "relaxed_in": "r²SCAN", "starting_structure": "a calculated one from the Alexandria database"}, "ground_state": {"method": "r²SCAN", "program": "our DFT code", "energy_above_hull_meV_per_atom": 0, "magnetic_order_without_4f_moments": "none"}, "run_times": {"this_property": ["Our DFT code, r²SCAN single point with Bader charges (10 atoms, 200 k-points): 35 s on 4 vCPUs (Intel Xeon)."]}}